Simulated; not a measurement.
{"step": "Al(CH3)3F* + MoO2F* → Al(CH3)2F* + MoO2(CH3)F*", "face": "Mo(110)", "about": "Part of a network of reactions for the thermal atomic layer deposition of Mo on itself. The slab was cut from the crystal at rev-vdW-DF2's lattice (a = 3.149 Å), and is 6.7 Å thick, with its lowest 50% of atoms held. In rev-vdW-DF2's tests of this slab with Cl, CO and an adatom, a finer k-mesh than the energies' moved an energy of adsorption by up to 0.03 eV (1.5%), a wider cell (where the site was the same) by 0.02 eV (0.8%), and more held layers by 0.02 eV (0.9%), where the percentages are of those energies' mean size. ", "method": "Plane-wave PAW DFT in our DFT code. rev-vdW-DF2 made the structures and vibrations, from starts that learned potentials proposed, and r²SCAN+rVV10, optB88-vdW and RPBE are single points on those structures. optB88-vdW is close kin to rev-vdW-DF2, so their agreement shows little, and RPBE has no dispersion, so it binds large fragments too weakly. A star marks what is adsorbed. Each fragment is alone in its cell on a clean face, where a film that grows is crowded and rough. Energies are electronic, with no zero-point energy unless they say so. The slab is Mo64, with its lowest 32 atoms held, in a cell of 1.12 nm² by 27.5 Å, with a dipole correction. Its k-mesh is 2×2 shifted for structures and 3×3 for energies, which are extrapolated from a Gaussian smearing of 0.2 eV. Each energy had a search for lower electronic states. rev-vdW-DF2's also tested for a magnet, and the other methods have spin only where it found one. Wavenumbers are with the slab held still, so by the reduced mass the stretch of a bond to one of its atoms is too low, by up to about half where that atom is much the lighter. Reactants and products are each at their lowest found, and apart, from runs that aren't among those timed here. Atoms count as bonded within 1.22 times the sum of their covalent radii plus 0.1 Å, and hollows of different stacking aren't told apart.", "search": "The learned potential PET-MAD began 36 scans and 80 guesses with the bonds half made, and refined the lowest, which it also tried at 24 other places. Another learned potential climbed from 32 copies of the lowest tops. DFT tried 4 of the lowest paths, and a lower one may exist. Moves between sites and conformers are taken to be faster than the step. One calculator jumped between all these structures, which is the likely cause of any warning on its trajectory's energy.", "known_errors": ["Against 15 barriers of small molecules on Ru, Rh, Ir and NiAl, derived from measurements (three are those of functionals that match molecular beams, one of them RPBE), the mean absolute error was 0.41 eV (46% of the mean size) in rev-vdW-DF2, 0.50 (55%) in r²SCAN+rVV10, 0.35 (39%) in optB88-vdW and 0.16 (18%) in RPBE. On average rev-vdW-DF2 put the 7 from the gas 0.56 eV (77%) too low, the 5 splittings on the surface 0.29 eV (31%) too low and the 3 recombinations 0.28 eV (22%) too high. In rev-vdW-DF2, 29 differences between them of over 0.2 eV (0.87 on average) were 58% off, and 86% had the right sign. So rev-vdW-DF2 missed our pass mark (0.2 eV and 25%, with differences under 50% off and 85% right in sign). RPBE met it. Trends between faces are barely tested. No measured case had a halogen, a precursor or a large ligand, or was on Mo or a silicide.", "In all 26 whole reactions that were checked against tabulated enthalpies (of metal halides, carbonyls and RuO₄), all four methods put the way from the gaseous precursor to the film too far uphill, by a mean 1.6 to 1.9 eV a molecule (47% to 57% of the mean size). Their spread doesn't show this error, and how it's shared among the steps is unknown.", "A random 162 steps were searched again on PET-MAD alone, about three times as hard and from another seed. In rev-vdW-DF2 its top was over 0.1 eV lower (about 14% of a typical barrier) in 24, and that much higher in 11. Only 10 of the lower ones were converged saddles that lead to the products, and those were at most 0.5 eV lower.", "As a test of the program alone, VASP made r²SCAN+rVV10 single points on the same structures for 1099 steps of smaller fragments without spin. Its barriers differed from our DFT code's by a mean 0.004 eV (0.6% of their mean size), and by at most 0.03."], "outcome": "On the lowest proposed path DFT couldn't converge this step's saddle, so the barrier is only an estimate, which may be too high or too low. The top is no stationary point: DFT relaxed it with its reacting coordinates held where PET-MAD's path was highest, and with springs on any other bond within the adsorbate that was about to part. ", "reaction_energy_eV": {"rev-vdW-DF2": -0.53, "r²SCAN+rVV10": -0.54, "optB88-vdW": -0.47, "RPBE": -0.42, "range": "0.12 eV, 24% of their mean size (0.07 eV without RPBE)", "signs": "agree"}, "in_rev-vdW-DF2": {"apart": {"Al(CH3)3F*": "Al to 3 Mo; C to 1 Mo (×2); H to 1 Mo (×2); F to 1 Mo", "MoO2F*": "Mo to 4 Mo; O to 3 Mo (×2)", "Al(CH3)2F*": "Al to 3 Mo; C to 1 Mo; F to 1 Mo", "MoO2(CH3)F*": "Mo to 4 Mo; C to 2 Mo; H to 1 Mo; O to 3 Mo (×2)"}, "at_the_top": {"bonds_to_the_slab_Å": {"Al1–Mo(s)": [2.61, 2.79, 2.87], "C2–Mo(s)": [2.33], "H3–Mo(s)": [2.14], "C6–Mo(s)": [2.31, 2.48], "H7–Mo(s)": [2.04], "C10–Mo(s)": [2.52], "Mo15–Mo(s)": [2.44, 3.0, 3.06, 3.1], "O17–Mo(s)": [2.13, 2.21], "O18–Mo(s)": [2.01]}, "own_bonds_Å": {"Al1–C2": 2.17, "Al1–C6": 2.43, "C6–H7": 1.15, "Al1–C10": 2.05, "Al1–F14": 1.7, "Mo15–F16": 1.89, "Mo15–O17": 1.89, "Mo15–O18": 1.83}, "bader_charge_e": -1.75, "bader_charges_e": {"Al1": 2.11, "C2": -0.61, "C6": -0.58, "C10": -0.73, "F14": -0.87, "Mo15": 1.54, "F16": -0.64, "O17": -1.08, "O18": -0.98}, "work_function_eV": {"clean": 4.84, "with_it": 5.01}, "d_band_centre_of_the_bonded_atoms_when_clean_eV": -0.21, "largest_move_of_a_slab_atom_Å": 0.24}}, "doubts": ["Some of these results are doubtful; see the notes after them."], "notes_on_the_results": {"doubts": ["Al(CH3)2F* has a pose 0.16 eV lower in rev-vdW-DF2 that counts as broken, though its Al–C distance is only 2.73 Å, so its energy depends on where a bond is taken to end."]}, "run_times": ["a search for a fragment's poses with the learned potential PET-MAD (78 atoms): 481 s on 16 vCPUs (AMD EPYC).", "a search for a step's saddles with the learned potential PET-MAD (82 atoms): 2,948 s on 16 vCPUs (AMD EPYC).", "rev-vdW-DF2 search for a saddle and its ends in our DFT code, with the learned potential PET-MAD choosing the steps (82 atoms): 9,110 s on 16 vCPUs (Intel Xeon).", "rev-vdW-DF2 relaxation of a slab in our DFT code (64 atoms): 29 s on 16 vCPUs (AMD EPYC).", "rev-vdW-DF2 single point on a slab in our DFT code, with a search for lower electronic states, 3 runs (64 to 82 atoms): 26 to 428 s each on 16 vCPUs (AMD EPYC).", "r²SCAN+rVV10 single point on a slab in our DFT code, with a search for lower electronic states, 2 runs (64 to 82 atoms): 130 to 228 s each on 16 vCPUs (AMD EPYC).", "optB88-vdW single point on a slab in our DFT code, with a search for lower electronic states, 2 runs (64 to 82 atoms): 62 to 67 s each on 16 vCPUs (AMD EPYC).", "RPBE single point on a slab in our DFT code, with a search for lower electronic states, 2 runs (64 to 82 atoms): 35 to 78 s each on 16 vCPUs (AMD EPYC, Intel Xeon).", "searches for saddles and their ends with a learned potential, and not DFT (82 atoms): 30 s on one shared H100.", "rev-vdW-DF2 force constants of an adsorbate by finite differences in our DFT code, 3 runs (82 atoms): 591 to 680 s each on 16 vCPUs (AMD EPYC)."]}